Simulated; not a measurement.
{"formula": "Hf5Co2Pt", "space_group": "I4/mcm", "property": "optical response and colour of a metal", "method": {"name": "r²SCAN", "program": "dft", "known_error": "In our tests on 21 metals, its reflectance near 633 nm missed the measured one by 4 percentage points in the median, but by 19 to 28 in copper, TiN and AuAl₂, and in an earlier test by 38 in VN."}, "notes": ["The spectrum is that of independent particles, without local fields or spin–orbit coupling. The free electrons' damping isn't calculated, but taken as 0.1 eV. The transitions between bands are smeared by 0.1 eV, and their lifetimes, which would smooth peaks and dips, are left out.", "A reflectance is a flat surface's at normal incidence, and the colour is that of its mirror reflection in daylight. They and ε are means over polarisations. The film is free-standing and has that mean ε, and the sunlight is AM1.5G. The sphere is far smaller than the wavelength, and a value for a range is a mean over photon energy.", "The lowest plasmon is taken as the first energy at which ε₁ rises through zero with an ε₂ under 2, or under 5 if that zero is sharp. The strongest peak of energy loss can lie far higher. Over 8 eV ε₁ often grazes zero, so the plasmon can be many eV wide, and another zero could have counted. Its energy hasn't been tested against measurement.", "The remaining notes are on the crystal's structure and ground state.", "r²SCAN puts the magnetic metals Cr, Fe and Co too low in energy beside many of their compounds, so one that has been made can seem unstable, most of all where that element is among its competing phases."], "values": {"unscreened_plasma_energy_of_free_electrons_eV": 2.15, "least_unscreened_plasma_energy_over_polarisations_eV": 1.9, "polarisation_of_plasmon_and_onset": "across c", "lowest_plasmon_eV": 17.22, "interband_onset_eV": null, "reflectance_percent": {"450 nm": 52, "550 nm": 56, "633 nm": 58, "650 nm": 58}, "permittivity_at_633_nm": {"ε1": -1.5, "ε2": 24}, "interband_ε2": {"0.5 eV": 75, "0.75 eV": 51, "1 eV": 42, "1.25 eV": 37, "1.5 eV": 31, "2 eV": 24, "3 eV": 15, "5 eV": 10}, "plasmonic_quality_−ε1/ε2_at_633_nm": 0.06, "colour_CIELAB": {"L*": 79, "a*": 0, "b*": 4, "C*": 4}, "sunlight_absorbed_by_an_opaque_piece_percent": 41, "daylight_through_a_10_nm_film_percent": 21, "width_of_hyperbolic_range_eV": 0.0, "absorption_of_a_small_sphere_in_water_um2_per_um3": {"400 to 700 nm": 14, "700 to 1350 nm": 4.4}, "mean_interband_ε2_from_800_to_2500_nm": 44}, "structure": {"cell": {"a": 6.587, "c": 13.269}, "sites": [["Hf", "4c", 0, 0, 0], ["Hf", "16l", 0.1667, 0.6667, 0.1442], ["Co", "8h", 0.367, 0.867, 0], ["Pt", "4a", 0, 0, 0.25]], "relaxed_in": "r²SCAN", "starting_structure": "a calculated one from the Alexandria database"}, "ground_state": {"method": "r²SCAN", "program": "dft", "energy_above_hull_meV_per_atom": 91, "magnetic_order": "none"}, "notes_on_the_results": {"notes": ["The free electrons' plasma energy is 2.15 eV (2.3 across c and 1.9 along c). The plasmon is given for light polarised across c, where the crystal conducts best. That polarisation's ε₁ first rises through zero at 0.76 eV, but with an ε₂ of 51 that is too damped to count as a plasmon. The lowest zero that is sharp, or has little loss, is the plasmon at 17.22 eV.", "For light polarised across c, the ε₂ of the transitions between bands is already over 1 at 0.3 eV, the lowest energy that is looked at, so no onset is given. A clear window, in which it stays under 1 just above the plasmon, is looked for only where the plasmon lies under 5 eV.", "At 633 nm, depending on the polarisation, it reflects 59% across c and 55% along c, a contrast of 4 points.", "The absorption of a small sphere of it in water has no strong, clear peak between 0.5 and 5 eV, but rises to 48 μm² per μm³ by 5 eV. The sphere's plasmon needs ε₁ near −3.5 and a small ε₂.", "From 2.86 eV to 4.16 eV, ε₁ is negative for one polarisation and positive for another, and that is the widest of several such stretches. But to count as hyperbolic it has to be larger in size than ε₂ in both, and no such range is 0.05 eV wide. Within that stretch it comes nearest at 4.00 eV, where ε is −1.9 + 9.1i across c and 1.5 + 12i along c."]}, "run_times": {"this_property": ["r²SCAN single point with independent-particle optics (16 atoms, 200 k-points, 100-point k-mesh for the optics, 348 bands, k·p interpolation between the k-points): 6.4 min on 4 vCPUs (Intel Xeon)."]}}